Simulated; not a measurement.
{"formula": "Rb2MnBr6", "space_group": "Fm-3m", "property": "magnetocrystalline anisotropy and orbital moments", "method": {"name": "r²SCAN with spin–orbit coupling, in the projected form, by second variation", "program": "dft", "known_error": "On insulators with first-row d³ or high-spin d⁵ ions in our tests, it missed the measured anisotropy by up to 0.35 meV per magnetic atom. On eight of those in the DFT code, second variation missed by up to 0.13 meV, which was half of that crystal's measured value, and gave the wrong sign for one with a tiny anisotropy. r²SCAN has no unique form for spins that can tilt. On 60 random magnets with small cells, in the DFT code but with older PAW data and coarser k-meshes, the spin–orbit part in its multicollinear form, which we trust less, differed from the projected form's by a median of 21%, and had the other sign for 6. In the projected form, second variation came within 10% of self-consistent runs for 56 of the 58 of those that had both."}, "notes": ["In the calculated order, spins are opposed in half of the Mn–Mn pairs at 7.28 Å and in all at 10.29 Å. The real crystal's pattern can be another.", "The anisotropy is for 0 K, and includes the dipolar energy. We haven't tested the orbital moments against measurements.", "The remaining notes are on the crystal's structure and ground state.", "In our tests on five chlorides and bromides, the gap in r²SCAN with a U was up to 1.5 eV too narrow.", "r²SCAN+U+rVV10 can choose the wrong magnetic order, or give one to a crystal that really has none."], "structure": {"cell": {"a": 10.295}, "sites": [["Rb", "8c", 0.25, 0.25, 0.25], ["Mn", "4a", 0, 0, 0], ["Br", "24e", 0.2408, 0, 0]], "relaxed_in": "r²SCAN+U+rVV10 (U = 1.7 eV on Mn)", "starting_structure": "a calculated one from the Alexandria database"}, "values": {"anisotropy_constant_MJ_per_m3": 0.021, "anisotropy_energy_meV_per_magnetic_atom": 0.035, "easy_axis": "[1 1 −1]", "direction_is_clear_of_the_known_error": false, "orbital_moments_μB": {"spins along [1 1 −1]": {"Mn": 0.043, "Br": 0.011}, "spins along [1 −1 0]": {"Mn": 0.043, "Br": 0.011}}}, "ground_state": {"method": "r²SCAN+U+rVV10", "program": "dft", "energy_above_hull_meV_per_atom": 25, "magnetic_order": "antiferromagnetic"}, "notes_on_the_results": {"notes": ["Spin–orbit coupling is added to the collinear state by second variation. In r²SCAN the spin moments within atomic spheres are Mn ±3.24, Br ±0.05 μB. This calculation leaves out the U, so its moments and gap differ from the ground state's. Without spin–orbit coupling, and on a rough k-mesh, the gap is about 0.7 eV.", "The easy axis comes out as [1 1 −1]. Spins at right angles to it, along [1 −1 0], cost 0.0349 meV per magnetic atom more, so K = 0.0205 MJ/m³, to within about 0.0001 from the k-points and their smearing. K is less than semilocal functionals usually miss by in an insulator, so which direction is easier isn't settled. The order has less symmetry than the crystal, and this is for the domain whose spins are reversed by the shortest step along [110] and kept by that along [011].", "In meV per magnetic atom, the energy along [1 −1 0] less that along [1 1 −1] is made of +0.045 from spin–orbit coupling in second variation and −0.010 from the dipolar fields between the atoms (without a sample's shape). Half the change in each element's spin–orbit energy is Rb +0.000, Mn +0.014, Br +0.034. That splits what two elements cause together equally between them, and would add up to the first part if second order were exact.", "Orbital moments are means over a site's atoms, projected on orthogonalised (Löwdin) atomic orbitals, in second variation, and positive where parallel to the atom's spin.", "The dipolar part is summed over the spin density of the run without spin–orbit coupling. It leaves out each atom's field on itself, taking an atom to be all the points that lie nearest to it. With touching spheres as the atoms, it would be −0.011 meV per magnetic atom, in place of −0.010.", "In its projected form, r²SCAN sees the spin density only along the direction that is being tested, so a tilt of the spins away from that direction has no exchange field.", "The finest k-mesh has 256 points, with a smearing of 0.05 eV. The directions are compared by their free energies at that smearing. The PAW data and the cutoff, of 528 eV, are the defaults of the DFT code."]}, "run_times": {"this_property": ["r²SCAN single point (18 atoms, 32 k-points, spin-polarised): 13 s on 4 vCPUs (Intel Xeon).", "NumPy and SciPy, dipolar sum over the spin density: 14 s on 4 vCPUs (Intel Xeon).", "r²SCAN single point with force-theorem magnetic anisotropy, continued from the converged state, 2 runs (18 atoms, 32 k-points, spin-polarised): 65 s and 2.2 min (256-point k-mesh for the non-self-consistent bands) on 4 vCPUs (Intel Xeon).", "Together these used 15 vCPU-minutes."]}}